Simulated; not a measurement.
{"formula": "YPd4", "space_group": "Imma", "property": "electric field gradients and quadrupole couplings", "method": {"name": "r²SCAN", "program": "our DFT code", "known_error": "In our tests on 74 crystals, 83 quadrupole couplings of various elements lay typically 10% from the measured ones, and within 25% four times in five, though small ones can be far off."}, "notes": ["The gradients are for atoms at rest. Vzz is the tensor's principal value of largest size. A coupling is the size of eQVzz/h, for the isotope's tabulated quadrupole moment Q (Stone, IAEA, INDC(NDS)-0833, 2021). A site's number counts its element's sites in the structure's order."], "caution": "Some of these results are doubtful; see the notes after them.", "values": {"sites": {"Y": {"Vzz_1e21_V_per_m2": 0.8, "asymmetry": 0.44}, "Pd1": {"Vzz_1e21_V_per_m2": -7.23, "asymmetry": 0.47, "Vzz_axis": "at 44° to its shortest bond (to Pd)", "isotope": "105Pd", "quadrupole_coupling_size_MHz": 115, "highest_NQR_line_MHz": 33.3}, "Pd2": {"Vzz_1e21_V_per_m2": -7.31, "asymmetry": 0.87, "Vzz_axis": "along a", "isotope": "105Pd", "quadrupole_coupling_size_MHz": 117, "highest_NQR_line_MHz": 31.5}, "Pd3": {"Vzz_1e21_V_per_m2": -2.83, "asymmetry": 0.93, "Vzz_axis": "at 64° to its shortest bond (to Pd)", "isotope": "105Pd", "quadrupole_coupling_size_MHz": 45.2, "highest_NQR_line_MHz": 12.1}}}, "structure": {"cell": {"a": 4.341, "b": 5.681, "c": 13.773}, "sites": [["Y", "4e", 0, 0.25, 0.3936], ["Pd", "4a", 0, 0, 0], ["Pd", "4e", 0, 0.25, 0.6083], ["Pd", "8h", 0, 0.0119, 0.8045]], "relaxed_in": "r²SCAN", "starting_structure": "a calculated one from the Alexandria database"}, "ground_state": {"method": "r²SCAN", "program": "our DFT code", "energy_above_hull_meV_per_atom": 36, "magnetic_order": "none"}, "notes_on_the_results": {"notes": ["By Löwdin's projections, Pd1's d orbitals hold 9.37 electrons, and dxy + dx²−y² − (dxz + dyz)/2 − dz² is +0.01, with z along the axis of Vzz; Pd2's d orbitals hold 9.39 electrons, and dxy + dx²−y² − (dxz + dyz)/2 − dz² is 0.00, with z along the axis of Vzz; Pd3's d orbitals hold 9.36 electrons, and dxy + dx²−y² − (dxz + dyz)/2 − dz² is 0.00, with z along the axis of Vzz. These counts move charge from anions to cations, so they compare only between sites with like neighbours, and to about 0.03 electron. A positive imbalance makes Vzz more positive, but uneven p orbitals, which aren't counted, often outweigh it.", "The gradient at Pd1, Pd2 and Pd3 is what is left of large parts that cancel. In our repeats of gradients over 0.3 × 10²¹ V/m² that passed our other checks, our DFT code's and VASP's sizes differed by over a quarter at 3 of 36 sites of Pd and 12 of 55 of Pt.", "At Y, a coarser mesh of k-points may change the gradient by up to a quarter, or by 0.04 × 10²¹ V/m² where it is small.", "Where the asymmetry is near 1, Vzz's sign and axis say little."]}, "run_times": {"this_property": ["Our DFT code, r²SCAN single point with electric field gradients, 2 runs (10 atoms): 24 s (1,125 k-points) and 40 s (2,560 k-points) on 16 vCPUs (Intel Xeon).", "Our DFT code, r²SCAN single point (10 atoms, 540 k-points): 63 s on 4 vCPUs (Intel Xeon).", "Together these used 21 vCPU-minutes."]}}